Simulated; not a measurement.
{"formula": "Tl3MnBr6", "space_group": "P-1", "property": "relaxed structure and formation energy", "method": {"name": "r²SCAN+U+rVV10 (U = 1.7 eV on Mn)", "program": "our DFT code", "known_error": "On oxides and halides with a U in our tests, it missed measured formation enthalpies by 0.03 eV per atom and volumes by 2% on average. Its competing phases and elements may have used any of our builds. Put on one zero, their energies agreed within 0.13 meV per atom in nine of ten, but about one magnetic run in fifty ended in another state."}, "notes": ["A learned potential took the relaxation's first steps, and DFT finished it. No distortion of lower symmetry was looked for, except any that an order of spins or orbitals brings, so the crystal may be unstable against one.", "The values with spin–orbit coupling rest on a further run, with no atom moved and the spins started along c. All the others leave it out. In our tests on six compounds, our DFT code and VASP differed by 0.01 eV per atom on average in the coupling's effect on the formation energy.", "The hull is built from a list of measured and predicted phases of these elements, in the same method. Most of those were relaxed by a learned potential and then loosely by DFT, which in a few left the potential's cell as it was.", "The energies of the metals with a U, and of O₂, F₂ and Cl₂, each have a shift that is fitted to measured formation enthalpies.", "A label such as Tl1 counts that element's sites, in the structure's order.", "The formation energy is relative to hcp Tl, Mn's fitted energy and solid Br₂.", "Its gap is called direct or indirect in the zone of the magnetic cell, which is twice as large as the crystal's primitive cell and folds its bands.", "In our tests on five chlorides and bromides, the gap in r²SCAN with a U was up to 1.5 eV too narrow.", "r²SCAN+U+rVV10 can choose the wrong magnetic order, or give one to a crystal that really has none."], "caution": "Some of these results are doubtful; see the notes after them.", "values": {"formation_energy_eV_per_atom": -0.945, "energy_above_hull_meV_per_atom": 48, "band_gap_eV": 0.19, "gap_is_direct": true, "least_direct_gap_eV": 0.19, "density_g_per_cm3": 6.07, "volume_Å3_per_atom": 31.37, "magnetic_order": "antiferromagnetic", "kind_of_order_is_decided_in_this_method": true, "net_moment_μB_per_formula_unit": 0.0, "formation_energy_with_spin_orbit_eV_per_atom": -0.896, "band_gap_with_spin_orbit_eV": 0.19, "dimensions_of_bonding": 3, "is_polar": false, "nearest_neighbours_Å": {"Mn–Br": 2.57, "Tl–Br": 2.74}, "neighbours": {"Tl1 and Tl2": "6 Br at 3.11 to 3.20 Å [TlBr₆ octahedron, angles 77 to 103°]", "Tl3 and Tl4": "6 Br at 2.74 to 2.90 Å [TlBr₆ octahedron]", "Tl5": "8 Br at 3.15 to 3.61 Å [1 more Br at 4.00 Å]", "Tl6": "8 Br at 3.21 to 3.72 Å [1 more Br at 4.45 Å]", "Tl7": "7 Br at 3.18 to 3.44 Å [2 more Br at 4.03 to 4.07 Å]", "Tl8": "7 Br at 3.24 to 3.69 Å [1 more Br at 3.89 Å]", "Mn1 and Mn2": "6 Br at 2.57 to 2.86 Å [MnBr₆ octahedron, uneven bonds, angles 80 to 99°]", "Br1 and Br11": "1 Mn at 2.57 to 2.58 Å and 3 Tl at 3.11 to 3.38 Å", "Br2, Br7 and Br12": "1 Mn at 2.74 to 2.83 Å and 3 Tl (1 at 2.82 to 2.86 and 2 at 3.28 to 3.40 Å)", "Br3, Br4, Br9 and Br10": "1 Mn at 2.58 to 2.60 Å and 4 Tl at 3.15 to 3.72 Å", "Br5 and Br6": "4 Tl (1 at 2.76 to 2.90 and 3 at 3.36 to 3.69 Å) and 1 Mn at 2.80 to 2.86 Å", "Br8": "3 Tl (1 at 2.74, 1 at 3.37 and 1 at 3.53 Å) and 1 Mn at 2.83 Å"}, "lowest_mixture_of_other_formulas": [{"formula": "Tl2Br3", "space_group": "C2/c", "share_of_atoms": 0.5, "formation_energy_eV_per_atom": -0.826, "structure_is_from": "the Materials Project"}, {"formula": "TlMnBr3", "space_group": "Pnma", "share_of_atoms": 0.5, "formation_energy_eV_per_atom": -1.159, "structure_is_by_analogy": true}], "energy_above_that_mixture_meV_per_atom": 48}, "structure": {"cell": {"a": 7.138, "b": 13.43, "c": 13.647, "alpha": 73.64, "beta": 88.66, "gamma": 88.65}, "sites": [["Tl", "1a", 0, 0, 0], ["Tl", "1e", 0.5, 0.5, 0], ["Tl", "1f", 0.5, 0, 0.5], ["Tl", "1g", 0, 0.5, 0.5], ["Tl", "2i", 0.0244, 0.1695, 0.5811], ["Tl", "2i", 0.0475, 0.6769, 0.0718], ["Tl", "2i", 0.445, 0.4094, 0.3178], ["Tl", "2i", 0.456, 0.9355, 0.837], ["Mn", "2i", 0.0147, 0.7464, 0.75], ["Mn", "2i", 0.4735, 0.2588, 0.7478], ["Br", "2i", 0.1054, 0.1397, 0.1371], ["Br", "2i", 0.1089, 0.6381, 0.613], ["Br", "2i", 0.1368, 0.4204, 0.1359], ["Br", "2i", 0.1673, 0.1555, 0.8016], ["Br", "2i", 0.1829, 0.9248, 0.614], ["Br", "2i", 0.2007, 0.6311, 0.3263], ["Br", "2i", 0.2954, 0.1676, 0.373], ["Br", "2i", 0.3164, 0.3822, 0.5633], ["Br", "2i", 0.3326, 0.7038, 0.8405], ["Br", "2i", 0.3573, 0.8594, 0.0932], ["Br", "2i", 0.3603, 0.3959, 0.8352], ["Br", "2i", 0.4254, 0.8712, 0.3707]], "relaxed_in": "r²SCAN+U+rVV10 (U = 1.7 eV on Mn)", "before_relaxation": {"source": "a calculated one from the Alexandria database", "space_group": "P2_1/c", "cell": {"a": 7.51, "b": 8.132, "c": 13.377, "beta": 124.11}, "sites": [["Tl", "2a", 0, 0, 0], ["Tl", "4e", 0.2244, 0.0819, 0.7526], ["Mn", "2d", 0.5, 0, 0.5], ["Br", "4e", 0.1733, 0.1665, 0.4548], ["Br", "4e", 0.2826, 0.7284, 0.4484], ["Br", "4e", 0.3759, 0.0256, 0.2765]]}}, "notes_on_the_results": {"notes": ["The crystal's relaxation began in space group P2_1/c with 20 atoms in the primitive cell, and didn't keep that symmetry.", "Through its 6 to 8 Br, each Tl shares faces with 0 to 2 Tl and 0 to 1 Mn, edges with 2 to 6 Tl and 0 to 3 Mn, and corners with 2 to 8 Tl and 1 to 6 Mn. Through its 6 Br, Mn1 shares faces with 2 Tl, edges with 3 Tl, and corners with 9 Tl. Through its 6 Br, Mn2 shares a face with 1 Tl, edges with 5 Tl, and corners with 8 Tl.", "Another structure of this formula, one from Alexandria in space group P2_1/c, lies 2 meV per atom above the crystal, which counts as a tie, and has nearly the same volume.", "Against the structure on which the magnetic orders were first compared, the lowest one's relaxation strains the crystal by up to 1.9% and shifts atoms by up to 0.46 Å.", "Occupations of the d shells' natural orbitals, out of 1 for each spin, with U = 1.7 eV on Mn: Mn1, majority 1.00 × 3, 0.98 × 2 and minority 0.11, 0.10, 0.03 × 3; Mn2, majority 1.00 × 3, 0.98 × 2 and minority 0.11, 0.10, 0.03 × 3.", "The electrons with a U may settle in several states, and this is the lowest that a search found in this cell.", "Spin–orbit coupling changes the gap by at most a third, and on average narrows the direct gaps by under a third of the least one, so the bands are taken not to be inverted by it. Its band edges weren't searched for again with spin–orbit coupling, so its gap with that may be too wide."]}, "run_times": {"relaxation_and_ground_state": ["The learned potential PET-OMat, first guess at the structure, which DFT may not use (20 atoms): 14 s on 4 vCPUs (AMD EPYC).", "Our DFT code, r²SCAN+U+rVV10 single point, 15 runs (spin-polarised): from 6 s (20 atoms, 18 k-points) to 46 s (80 atoms, 8 k-points, light settings) on 16 vCPUs, summing to 4.7 min.", "Our DFT code, r²SCAN+U+rVV10 search for the lowest filling of the orbitals, 2 runs (20 atoms, 4 k-points, spin-polarised, light settings): 32 to 70 s each on 4 vCPUs.", "Our DFT code, r²SCAN+U+rVV10 search for the lowest filling of the orbitals (80 atoms, 2 k-points, spin-polarised, light settings): 44 s on 16 vCPUs (AMD EPYC).", "Our DFT code, r²SCAN+U+rVV10 relaxation, 9 runs (spin-polarised): from 29 s (20 atoms, 150 k-points, 2 steps) to 26 min (80 atoms, 24 k-points, 13 steps) on 16 vCPUs, summing to 34 min.", "Our DFT code, r²SCAN+U+rVV10 single point with band energies, 3 runs (80 atoms, spin-polarised): from 67 s (6 k-points, bands at 16 k-points) to 3.0 min (24 k-points, bands at 45 k-points) on 16 vCPUs (AMD EPYC), summing to 5.9 min.", "Our DFT code, r²SCAN+U+rVV10+SOC single point with band energies (80 atoms, 6 k-points, bands at 16 k-points): 6.9 min on 16 vCPUs (AMD EPYC).", "Together these used 14 vCPU-hours."]}}